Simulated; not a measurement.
{"formula": "RhSnS", "space_group": "P2_1/c", "property": "point defect", "of": {"defect": "Cl on S's site"}, "method": {"name": "HSE06 supercell at one k-point, with the atoms held where r²SCAN left them after a search in PBEsol, and corrected for its size", "program": "VASP 6.6.1, with our DFT code for the band gap and the permittivities, our DFT code for the step to the valence-band top, and pydefect 0.10.1 for the correction", "known_error": "Twenty donors' levels were 0.13 eV from measured ones on average, but the eight deeper than 0.1 eV were 0.3 off and the worst 1.2. Any check of this hybrid's levels against measurement, here or in the notes, used r²SCAN's step from the supercell's highest filled level to the valence-band top. None was repeated with the hybrid's own step, which is used here. That step is calculated in our DFT code, and is taken to be the same in VASP."}, "notes": ["Charges from +1 to −1 were calculated, in a supercell of 72 atoms whose images lie 11.7 Å apart. There, at one mean-value k-point, away from Γ, VASP relaxed ten defect structures with PBEsol, and then, with r²SCAN, the best at each charge that the defect held. A relaxation stops, often at its first step in the second functional, once it is predicted to gain under 4 meV more in the first or 8 meV in the second, and that gain is counted. One that runs out of steps may have up to 50 meV left. The size correction (after Kumagai and Oba) uses a static permittivity of 30 to 41 by axis.", "Only the nearest neighbours are listed, so longer bonds may be left out."], "caution": "Some of these results are doubtful; see the notes after them.", "values": {"host_band_gap_eV": 0.55, "stable_charges": [1, 0], "further_charges_may_be_stable": true, "transition_levels": [{"charges": "+1/0", "above_valence_band_eV": 0.03, "below_conduction_band_eV": 0.52}]}, "structure": {"cell": {"a": 6.234, "b": 6.208, "c": 6.264, "beta": 111.93}, "sites": [["Rh", "4e", 0.2024, 0.0128, 0.1945], ["Sn", "4e", 0.3516, 0.6319, 0.1272], ["S", "4e", 0.1499, 0.1313, 0.8186]], "relaxed_in": "r²SCAN", "starting_structure": "a calculated one from the Alexandria database"}, "ground_state": {"method": "r²SCAN", "program": "our DFT code", "energy_above_hull_meV_per_atom": 0, "magnetic_order": "none"}, "notes_on_the_results": {"notes": ["VASP then ran HSE06 on two of the defect's structures and on the perfect cell, with the atoms held. Those are the states that were stable in r²SCAN or might become so, and the hybrid hasn't tested any other charge. The valence-band top is the perfect cell's highest level, moved by HSE06's own step from its k-point to the true top, and the gap of 0.6 eV is HSE06's by our DFT code. These values leave out spin–orbit coupling, which hardly changes the ground state's gap. The step from the perfect cell's highest filled level to the valence-band top is 0.40 eV, by two HSE06 runs in our DFT code on r²SCAN's structures: the perfect supercell at its one k-point, and the crystal's own cell on a k-mesh. Having only one k-point shifts that level, usually downwards through the exact exchange, and counting the step from it cancels that error.", "As the Fermi level rises through the gap, the defect's charge goes from +1 to 0. (+1/0) lies 0.03 eV above the valence-band top and 0.52 eV below the conduction-band bottom. No negative state was found to be stable in the gap.", "Counting from the valence-band top, the study from r²SCAN's energies, in the same gap, has (+1/0) at 0.22 eV.", "At a charge of +1, it has 3 Rh at 2.41 to 2.49 Å and 1 Sn at 2.75 Å, where S had 3 Rh at 2.34 to 2.41 Å and 1 Sn at 2.61 Å. At a charge of 0, with one unpaired electron and 60% of the atoms' spin on two Rh and one S, it has 3 Rh at 2.48 to 2.52 Å and 1 Sn at 2.71 Å, where S had 3 Rh at 2.34 to 2.41 Å and 1 Sn at 2.61 Å.", "At a charge of −1 the extra electrons spread widely from each of the search's usual starting structures that settled in PBEsol, whose conduction band lies too low. So four distorted starting structures were relaxed again at a k-point where that band lies 0.15 eV higher. The lowest structure that kept those electrons localised gave no such state back at the usual k-point, with its atoms held. A DX centre isn't ruled out.", "The level (+1/0) lies so near the valence-band top that the charge +1 may not be stable.", "The remaining notes are on the crystal's structure and ground state.", "In r²SCAN, a gap as narrow as this crystal's is often half the real one, or less."]}, "run_times": {"this_property": ["Our DFT code, r²SCAN single point (12 atoms, 40 k-points): 14 s on 4 vCPUs (Intel Xeon Platinum 8175M).", "Our DFT code, HSE06 single point with band energies, 2 runs (12 atoms, 72 k-points): 3.5 min (bands at 5 k-points) and 3.7 min (bands at 7 k-points) on 16 vCPUs.", "Our DFT code, HSE06 single point (12 atoms, 72 k-points): 1.9 min on 16 vCPUs (AMD EPYC).", "Our DFT code, r²SCAN single point with band energies (12 atoms, 90 k-points, bands at 4 k-points): 6 s on 16 vCPUs (AMD EPYC).", "Our DFT code, r²SCAN DFPT Γ-point phonons, permittivity and Born charges with their ground state (12 atoms, 180 k-points, 8×8×8 k-mesh for the density and further k-points of its own for the field's response): 4.0 min on 16 vCPUs (AMD EPYC).", "pydefect, finite-size charge corrections, 12 runs: 2 s each on 4 vCPUs, summing to 24 s.", "Our DFT code, HSE06 single point of the perfect supercell for the step to the valence-band top (72 atoms, 1 k-point): 2.3 min on 16 vCPUs (Intel Xeon).", "Our DFT code, HSE06 single point with band edges for the step to the valence-band top (12 atoms, 100 k-points): 2.8 min on 16 vCPUs (Intel Xeon).", "Its runs, timed or not, include those on the perfect crystal, and the semilocal search for the defect's structures."]}}